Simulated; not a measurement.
{"formula": "NbS3", "space_group": "P-1", "property": "surface energy and band edges", "of": {"face": "(0 0 1)", "termination": "2 S, with 2 S at 0.24 Å and Nb at 1.68 Å beneath it as cut"}, "method": {"name": "r²SCAN+rVV10 on a slab, with HSE06 for the band edges that are marked so", "program": "dft", "known_error": "In our tests on ten faces, ionisation energies were on average 0.4 eV off in HSE06 and 0.8 in r²SCAN, and up to 1.1 and 1.7 too low (MgO), and seven faces' affinities 0.3 and 0.4 eV off on average, and up to 0.9 and 1.2; the surface energy is untested."}, "notes": ["Layers, chains or molecules can stay where the learned potential left them, with forces under the limit, so the outer atoms' moves are unsure.", "The cut breaks no bond between nearest neighbours.", "The slab is bare and stoichiometric. A learned potential (PET-OMat) chose its cut and starting positions, from which r²SCAN+rVV10 relaxed it, with its middle held. A reconstruction may have been missed."], "caution": "The crystal's structure or ground state is in some doubt; see the notes after the results.", "structure": {"cell": {"a": 4.995, "b": 6.754, "c": 9.184, "alpha": 90.07, "beta": 97.19, "gamma": 90.02}, "sites": [["Nb", "2i", 0.2137, 0.0973, 0.3447], ["Nb", "2i", 0.2167, 0.6492, 0.3537], ["S", "2i", 0.0244, 0.6229, 0.8126], ["S", "2i", 0.0352, 0.133, 0.837], ["S", "2i", 0.26, 0.3661, 0.544], ["S", "2i", 0.2651, 0.8856, 0.5633], ["S", "2i", 0.3662, 0.8678, 0.1564], ["S", "2i", 0.3779, 0.3764, 0.1857]], "relaxed_in": "r²SCAN+rVV10", "starting_structure": "a calculated one from the Materials Project", "slab": {"atoms": 48, "thickness_A": 27.3, "surface_cell": {"a": 5.0, "b": 6.75, "gamma": 90.0}}}, "values": {"surface_energy_J_per_m2": 0.17, "cleavage_energy_meV_per_A2": 21.4, "ionisation_energy_eV": 5.02, "electron_affinity_eV": 4.55, "ionisation_energy_hse06_eV": 5.33, "electron_affinity_hse06_eV": 4.24, "gap_at_face_eV": 0.47, "tensile_surface_stress_averaged_over_directions_N_per_m": 0.0, "outer_atoms_move_out_from_slab_middle_A": {"S": 0.01}}, "ground_state": {"method": "r²SCAN+rVV10", "program": "dft", "energy_above_hull_meV_per_atom": 21, "magnetic_order": "none"}, "notes_on_the_results": {"notes": ["The remaining notes are on the crystal's structure and ground state.", "The crystal lies 21 meV per atom above another structure of this formula, one from the Materials Project in space group P2_1/m.", "In r²SCAN+rVV10, a gap as narrow as this crystal's is often half the real one, or less."]}, "run_times": {"this_property": ["The learned potential PET-OMat, first guess at the structure, which DFT may not use (16 atoms): 11 s on 4 vCPUs (Intel Xeon).", "The learned potential PET-OMat, screening and relaxations of candidate slabs, 3 runs (at most 128 atoms): from 1.8 min (1 face) to 5.9 min (14 faces) on 16 vCPUs (AMD EPYC), summing to 10 min.", "r²SCAN+rVV10 relaxation in a fixed cell, 8 runs (cell with vacuum): from 74 s (48 atoms, 20 k-points, 2 steps) to 17 min (96 atoms, 8 k-points, 5 steps) on 16 vCPUs (AMD EPYC), summing to 72 min.", "r²SCAN+rVV10 single point, 15 runs: from 10 s (16 atoms, 150 k-points) to 5.5 min (96 atoms, 15 k-points, cell with vacuum) on 16 vCPUs (AMD EPYC), summing to 25 min.", "r²SCAN+rVV10 single point with band energies, 6 runs: from 11 s (16 atoms, 64 k-points, bands at 1 k-point) to 9.5 min (96 atoms, 15 k-points, bands at 17 k-points, cell with vacuum) on 16 vCPUs (AMD EPYC), summing to 26 min.", "HSE06 single point with band energies (16 atoms, 64 k-points, bands at 5 k-points): 2.8 min on 32 vCPUs (Intel Xeon).", "HSE06 single point, 2 runs (cell with vacuum): 11 min (32 atoms, 12 k-points) and 18 min (48 atoms, 6 k-points) on 16 vCPUs (AMD EPYC).", "HSE06 single point, 2 runs (64 atoms, 6 k-points, cell with vacuum): 32 to 39 min each on 32 vCPUs.", "Together these used 83 vCPU-hours.", "These runs were for 4 cuts of its faces together."]}}